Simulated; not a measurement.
{"formula": "GeSiAsP", "space_group": "P3m1", "property": "large polarons", "method": {"name": "r²SCAN+rVV10, by Fröhlich's model and Feynman's solution of it, from the band masses, the Born charges and the vibrations at Γ, with the response to a field in r²SCAN", "program": "dft", "known_error": "In our tests on six simple semiconductors and halides, the electrons' coupling lay within 20% of the value that follows from measurements in five (listed by Devreese, arXiv:cond-mat/0004497) and was half of it in CuCl (whose measured phonon we took from memory), and holes, edges of d or f bands and compounds of Pb, Bi or Po weren't tested."}, "notes": ["Spin–orbit coupling is left out. Where an edge is made of the levels of As, other than s levels, it can change that carrier's mass severalfold, and the other values change with the mass.", "Masses are in electron masses, at the polar phonons' energy from each band edge, and α is the Fröhlich coupling. The model leaves out short-range forces, which can trap a carrier whatever its α."], "caution": "Some of these results are doubtful; see the notes after them.", "structure": {"cell": {"a": 3.648, "c": 7.765}, "sites": [["Ge", "1a", 0, 0, 0], ["Si", "1a", 0, 0, 0.3059], ["As", "1b", "1/3", "2/3", 0.8506], ["P", "1c", "2/3", "1/3", 0.4272]], "relaxed_in": "r²SCAN+rVV10", "starting_structure": "a calculated one from the Alexandria database"}, "values": {"electron_frohlich_coupling": null, "electron_polaron_binding_meV": null, "electron_polaron_mass_m_e": null, "hole_frohlich_coupling": 0.074, "hole_polaron_binding_meV": 3.5, "hole_polaron_mass_m_e": 0.33, "mean_longitudinal_polar_phonon_meV": 48}, "ground_state": {"method": "r²SCAN+rVV10", "program": "dft", "energy_above_hull_meV_per_atom": 53, "magnetic_order": "none"}, "notes_on_the_results": {"notes": ["ε∞ is 9.88 and ε₀ is 10.5, and 1/ε∞ − 1/ε₀, as a mean over directions, is 0.00596. The longitudinal polar modes that screen most lie between 35 and 58 meV.", "Electrons, at L: the conductivity mass is 0.36, and α uses ⟨√m⟩² = 0.41. Summed over the polar modes, α is 0.07, and with a mean phonon of 48 meV the length √(ħ/2mω) is 13.9 Å. The polaron is bound by 3.1 meV, and its mass is 0.37. With the band's anisotropy, the coupling is taken to add to the polaron's mass as α = 0.08 would in a round band. By direction and band, the masses run from about 0.19 to 0.85 or more, so one mass stands for them only roughly. None of these numbers for the electrons counts as a value, since in r²SCAN+rVV10 another valley at M, or a flat stretch of the band, lies within 0.05 eV of their edge, and the model leaves that out.", "Holes, at A: the conductivity mass is 0.32, and α uses ⟨√m⟩² = 0.46. Summed over the polar modes, α is 0.07, and with a mean phonon of 48 meV the length √(ħ/2mω) is 13.2 Å. The polaron is bound by 3.5 meV, and its mass is 0.33. With the band's anisotropy, the coupling is taken to add to the polaron's mass as α = 0.10 would in a round band. By direction and band, the masses run from about 0.12 to 1.2 or more, so one mass stands for them only roughly.", "With so narrow a calculated gap, ε∞ and a light band's mass can be far off, and the polarons' values with them.", "The remaining notes are on the crystal's structure and ground state.", "In r²SCAN+rVV10, a gap as narrow as this crystal's is often half the real one, or less."]}, "run_times": {"this_property": ["r²SCAN+rVV10 finite-difference Γ-point phonons with their ground state (4 atoms, 243 k-points): 19 s on 16 vCPUs (Intel Xeon).", "r²SCAN DFPT permittivity and Born charges with their ground state (4 atoms, 243 k-points, further k-points of its own for the field's response): 2.1 min on 4 vCPUs (Intel Xeon).", "r²SCAN+rVV10 single point with band energies, 5 runs (4 atoms, 243 k-points): from 8 s (bands at 22 k-points) to 12 s (bands at 56 k-points) on 4 vCPUs (Intel Xeon), summing to 49 s.", "Together these used 17 vCPU-minutes."]}}